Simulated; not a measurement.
{"formula": "CaCe2I6", "space_group": "C2/m", "property": "magnetic ground state among collinear orders", "method": {"name": "r²SCAN+rVV10", "program": "dft", "known_error": "On compounds of Ce, Yb and the actinides in our tests, it told rightly whether a magnet has a net moment or is an antiferromagnet in 29 of 41, and gave moments to 30 of 43 that have no magnetic order. Its competing phases and elements may have used any of our builds. Put on one zero, their energies agreed within 0.13 meV per atom in nine of ten, but about one magnetic run in fifty ended in another state."}, "notes": ["The moments are spins alone, and a site's is that within a sphere whose radius is about 0.4 of its atom's shortest bond.", "r²SCAN leaves the 4f electron of trivalent Ce at the Fermi level, which can make an insulator a metal. A partly filled 4f shell has several states in r²SCAN, and a calculation can end in one that is up to 0.1 eV per atom above the lowest.", "The ground state leaves out spin–orbit coupling, which may narrow its gap.", "Beside the open 4f shell of trivalent Ce, Eu or Yb, the gap in r²SCAN+rVV10 usually opens at the 4f levels, and was 4 to 8 times too narrow in our tests on five oxides.", "The moment on Ce is the spin alone, without the orbital moment, which opposes the spin and is usually larger."], "caution": "Some of these results are doubtful; see the notes after them.", "values": {"magnetic_order": "antiferromagnetic", "kind_of_order_is_decided_in_this_method": false, "net_moment_μB_per_formula_unit": 0.0, "site_moments_μB": {"Ce": [1.47, -1.47]}, "list_of_orders": [{"order": "the ground state's order (spins opposed in none of the Ce–Ce pairs at 3.80 Å, all at 7.48 Å and all at 8.30 Å)", "energy_meV_per_magnetic_atom": -66}, {"order": "spins opposed in 1/4 of the Ce–Ce pairs at 3.80 Å, half at 7.48 Å and half at 8.30 Å", "energy_meV_per_magnetic_atom": -40}, {"order": "parallel spins", "energy_meV_per_magnetic_atom": 0}, {"order": "spins opposed in none of the Ce–Ce pairs at 3.80 Å, all at 7.48 Å and none at 8.30 Å", "energy_meV_per_magnetic_atom": 0.8}, {"order": "spins opposed in all of the Ce–Ce pairs at 3.80 Å, all at 7.48 Å and all at 8.30 Å", "energy_meV_per_magnetic_atom": 12.1}]}, "structure": {"cell": {"a": 16.598, "b": 4.319, "c": 10.572, "beta": 106.48}, "sites": [["Ca", "2a", 0, 0, 0], ["Ce", "4i", 0.3176, 0, 0.6407], ["I", "4i", 0.0299, 0, 0.3062], ["I", "4i", 0.3227, 0, 0.3385], ["I", "4i", 0.3603, 0, 0.9655]], "relaxed_in": "r²SCAN+rVV10", "starting_structure": "a calculated one from the Alexandria database"}, "ground_state": {"method": "r²SCAN+rVV10", "program": "dft", "energy_above_hull_meV_per_atom": 14}, "notes_on_the_results": {"notes": ["By their coarse meshes of k-points, the list's energies can be several meV off.", "The magnetic order is undecided, since the states that were compared may fill their orbitals differently. The values are for the one that ends lowest. Spins are parallel out to 7.22 Å, and opposed in all of the Ce–Ce pairs at 7.47 Å and in all at 8.26 Å. The spins form (100) layers 2.1 to 5.8 Å apart, two up and two down.", "This is the lowest state found from 19 collinear starts. The list's distances and energies, per Ce, are from rougher runs with fewer k-points, on the structure relaxed from parallel spins. With the two compared states relaxed and with the full k-points, this state lies 76 meV per Ce below parallel spins. The list leaves out further states, from +1.7 up.", "In our runs on such 4f spins, the parallel order and the best opposed one mostly lie within a few meV, so a difference this large probably comes from another filling of the 4f orbitals. So the order is in doubt.", "Its bands and formation energy have no values with spin–orbit coupling, since the further runs for that didn't find the crystal's gap again, even without the coupling.", "The sizes of their spin moments in μB with the coupling, and in brackets without it, are: Ce 1.45 (1.48)."]}}